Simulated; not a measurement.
{"fragment": "RhCl", "formula": "RhCl", "covered_by": "Al(CH3)*, 6 in the cell, or 5.9 a nm²", "face": "RhAl(110)", "about": "Part of a network of reactions for the thermal atomic layer deposition of RhAl on itself. The slab was cut from the crystal at rev-vdW-DF2's lattice (a = 2.990 Å), and is 6.4 Å thick, with its lowest 50% of atoms held and Al and Rh outermost. In rev-vdW-DF2 it had the lowest surface energy of 8 endings of 5 low-index faces that aren't polar, each in its smallest cell, at chemical potentials midway between those of the film's equilibria with its two neighbouring solids. In rev-vdW-DF2's tests of this slab with Cl, CO and an adatom, a finer k-mesh than the energies' moved an energy of adsorption by up to 0.04 eV (2.3%), a wider cell (where the site was the same) by 0.009 eV (0.5%), and more held layers by 0.06 eV (3.7%), where the percentages are of those energies' mean size.", "method": "Plane-wave PAW DFT in our DFT code. rev-vdW-DF2 made the structures and vibrations, from starts that learned potentials proposed, and r²SCAN+rVV10, optB88-vdW and RPBE are single points on those structures. optB88-vdW is close kin to rev-vdW-DF2, so their agreement shows little. RPBE has no dispersion, so it binds large fragments too weakly, to the slab and to each other. A star marks what is adsorbed. Energies are electronic, with no zero-point energy unless they say so. PET-MAD ran with D3 dispersion. The slab is Al32Rh32, with its lowest 32 atoms held, in a cell of 1.01 nm² by 25 Å, with a dipole correction. Its k-mesh is 2×2 shifted for structures and 3×3 for energies, which are extrapolated from a Gaussian smearing of 0.2 eV. Each energy had a search for lower electronic states. rev-vdW-DF2's also tested for a magnet, and the other methods have spin only where it found one. In a bond or a structure the slab's atoms are marked (s) and the layer's (l), and z is from the slab's highest atom under the layer alone. Atoms count as bonded within 1.22 times the sum of their covalent radii plus 0.1 Å, and hollows of different stacking aren't told apart. Wavenumbers are with the slab held still, so by the reduced mass the stretch of a bond to one of its atoms is too low, by up to about half where that atom is much the lighter. The layer is held still too, so the stretch of a heavy atom's bond to one of its light atoms can be several times too low. The layer's copies are spectators, and whatever the equation names is added to them. Every structure has that same count, which stay whole on the slab but are arranged anew, and its energy is taken against the layer alone, as its own search arranged it, which needn't be the lowest way. What is added can squeeze the spectators into the rest of a small cell, which can cost more than on a wide face at this coverage. Only a metal atom that is added, bare or in a complex, may bond to spectators, and not if one of its ligands is their like. Any other bond to one counts as another species, and so as another step. Whether such a layer would form, or last at a process's temperature, isn't tested here.", "the_layer_alone_in_rev-vdW-DF2": {"copies_by_their_bonds": {"Al to 2 Al and 2 Rh": 6}}, "known_errors": ["Against 9 binding energies of H, O and small molecules on Ru, Rh and Ir, derived from measurements, the mean absolute error was 0.33 eV (29% of the mean size) in rev-vdW-DF2, 0.49 (43%) in r²SCAN+rVV10, 0.33 (29%) in optB88-vdW and 0.29 (25%) in RPBE. In rev-vdW-DF2, all of them were too strong. RPBE's error is mostly that of NH₃ and two alkanes, which it binds too weakly or not at all. In rev-vdW-DF2, 7 differences between them of over 0.2 eV (0.61 on average) were 25% off, and 100% had the right sign. So rev-vdW-DF2 missed our pass mark (0.2 eV and 25%, with differences under 50% off and 85% right in sign). Trends between faces are barely tested. No measured case had a halogen, a precursor or a large ligand, or was on Mo or a compound.", "In all 26 whole reactions that were checked against tabulated enthalpies (of metal halides, carbonyls and RuO₄), all four methods put the way from the gaseous precursor to the film too far uphill, by a mean 1.6 to 1.9 eV a molecule (47% to 57% of the mean size). Their spread doesn't show this error, and how it's shared among the steps is unknown.", "That check is of clean faces. Among spectators only two values were checked, water's binding among O on Ru and CO's barrier to burning among O on Rh (with 0.44 of a layer, against the measured 0.5), and the mean absolute error was 0.18 eV (20% of the mean size) in rev-vdW-DF2, 0.33 (37%) in r²SCAN+rVV10, 0.18 (21%) in optB88-vdW and 0.27 (30%) in RPBE. These are too few for a pass.", "A lower arrangement may exist. A fragment that is no step's reactant has seldom had such a start.", "Of 161 random states and tops on covered faces, a search twice as long from another seed found one lower by over 0.1 eV for 29 (18%), by 1.12 eV at most, and only a higher one for 25. It found one for 1 of the 2 that had none.", "In 14 random cases with no spin in the narrower cells, VASP's r²SCAN+rVV10 gave the saddles' heights over their two ends within 0.008 eV of this program's on average (1.0% of their mean size), and 0.04 eV at worst."], "search": "The learned potential PET-MAD relaxed 72 starts, and then 32 changes to the lowest. Some were set aside, as it bonded to a spectator (48 starts). Another learned potential relaxed the lowest again. DFT relaxed 3 of the proposed structures.", "reaction": "Rh(solid) + HCl(g) → RhCl* + 0.5 H2(g)", "its_energy_eV": {"covered": {"rev-vdW-DF2": -1.39, "r²SCAN+rVV10": -1.48, "optB88-vdW": -1.55, "RPBE": -0.86, "range": "0.69 eV, 52% of their mean size (0.16 eV without RPBE)", "signs": "agree"}, "clean": {"rev-vdW-DF2": -0.15, "r²SCAN+rVV10": -0.25, "optB88-vdW": -0.28, "RPBE": 0.03}}, "rise_from_the_clean_face_eV": {"rev-vdW-DF2": -1.24, "r²SCAN+rVV10": -1.23, "optB88-vdW": -1.27, "RPBE": -0.89, "range": "0.38 eV, 33% of their mean size (0.04 eV without RPBE)", "signs": "agree"}, "in_rev-vdW-DF2": {"bonded": "Rh to 2 Al and 2 Rh; Rh to a spectator's Al (×2)", "bonded_on_the_clean_face": "Rh to 2 Al and 2 Rh; Cl to 1 Rh", "bonds_to_the_slab_Å": {"Rh1–Al(s)": [2.43, 2.45], "Rh1–Rh(s)": [2.92, 2.93]}, "own_bonds_Å": {"Rh1–Cl2": 2.29}, "bader_charge_e": -2.02, "bader_charges_e": {"Rh1": -1.5, "Cl2": -0.52}, "work_function_eV": {"the_layer_alone": 3.98, "with_it": 4.8}, "wavenumbers_cm-1": "57 78 136 151 167 326", "to_the_nearest_spectators_Å": ["Rh1–Al(l) 2.46", "Rh1–Al(l) 2.46", "Rh1–Al(l) 4.66"], "structure_Å": "Rh1 0.00 0.00 1.82; Cl2 0.09 0.01 4.10; Al(s) 0.90 1.28 -0.04; Al(s) -0.93 -1.29 -0.04; Rh(s) 1.70 -1.26 -0.20; Rh(s) -1.75 1.20 -0.21; Al(l) -2.45 0.18 1.95; Al(l) 0.93 -2.27 1.95; Al(l) 4.11 2.20 1.84"}, "run_times": ["a search for a fragment's layers with the learned potential PET-MAD (124 atoms): 4,062 s on 16 vCPUs (AMD EPYC).", "anneals by molecular dynamics, and relaxations with a learned potential, and not DFT (94 atoms): 53 s on one shared H100.", "relaxations with a learned potential, and not DFT, 2 runs (94 to 96 atoms): 1 to 2 s each on one shared H100.", "rev-vdW-DF2 relaxation of a slab in our DFT code, 8 runs (94 to 96 atoms): 70 to 243 s each on 16 vCPUs (AMD EPYC, Intel Xeon).", "rev-vdW-DF2 single point on a slab in our DFT code, with a search for lower electronic states, 3 runs (94 to 96 atoms): 23 to 240 s each on 16 vCPUs (AMD EPYC).", "a search for a fragment's poses with the learned potential PET-MAD (66 atoms): 84 s on 16 vCPUs (AMD EPYC).", "a search for a fragment's poses among spectators with the learned potential PET-MAD (96 atoms): 385 s on 16 vCPUs (Intel Xeon).", "r²SCAN+rVV10 single point on a slab in our DFT code, with a search for lower electronic states, 2 runs (94 to 96 atoms): 149 to 156 s each on 16 vCPUs (AMD EPYC).", "optB88-vdW single point on a slab in our DFT code, with a search for lower electronic states, 2 runs (94 to 96 atoms): 48 to 123 s each on 16 vCPUs (AMD EPYC, Intel Xeon).", "RPBE single point on a slab in our DFT code, with a search for lower electronic states, 2 runs (94 to 96 atoms): 35 to 44 s each on 16 vCPUs (AMD EPYC, Intel Xeon).", "rev-vdW-DF2 force constants of an adsorbate by finite differences in our DFT code (96 atoms): 159 s on 16 vCPUs (AMD EPYC)."]}